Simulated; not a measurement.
{"formula": "Ca5CuZn4", "space_group": "P4/mmm", "property": "plasma frequency and Fermi velocity", "method": {"name": "r²SCAN", "program": "The DFT code and BoltzTraP2 26.3.1", "known_error": "In our tests on 28 metals, its plasma frequencies missed the measured ones by 13% in the median and were mostly too high, most of all in the magnets Fe and FeSn, at 1.7 and 2.6 times the measured."}, "notes": ["BoltzTraP2 interpolated the bands from 1404 irreducible k-points. The sums over the Fermi surface are at 300 K, without spin–orbit coupling. The plasma frequency is Drude's, unscreened. All electrons are taken to have one mean free path λ, which isn't calculated. Correlations that make electrons heavier are left out."], "structure": {"cell": {"a": 3.628, "c": 18.171}, "sites": [["Ca", "1a", 0, 0, 0], ["Ca", "2g", 0, 0, 0.202], ["Ca", "2g", 0, 0, 0.4043], ["Cu", "1d", 0.5, 0.5, 0.5], ["Zn", "2h", 0.5, 0.5, 0.101], ["Zn", "2h", 0.5, 0.5, 0.3025]], "relaxed_in": "r²SCAN", "starting_structure": "a calculated one from the Alexandria database"}, "values": {"plasma_frequency_eV": 5.61, "rms_fermi_velocity_1e5_m_per_s": 6.59, "resistivity_times_mean_free_path_1e-16_ohm_m2": 11.5, "lowest_plasma_frequency_eV": 5.36, "highest_plasma_frequency_eV": 5.73, "resistivity_times_mean_free_path_along_best_axis_1e-16_ohm_m2": 10.8, "resistivity_times_mean_free_path_along_worst_axis_1e-16_ohm_m2": 13.2}, "ground_state": {"method": "r²SCAN", "program": "dft", "energy_above_hull_meV_per_atom": 48, "magnetic_order": "none"}, "notes_on_the_results": {"notes": ["The plasma frequency is 5.73 eV in the ab plane and 5.36 along c, with a root mean square of 5.61. On their own k-mesh, these sums have 0.66 states per eV and atom at the Fermi level.", "The resistivity times λ is 10.8 × 10⁻¹⁶ Ω m² in the ab plane and 13.2 along c, with a harmonic mean of 11.5."]}, "run_times": {"this_property": ["r²SCAN single point with band energies (10 atoms, 256 k-points, bands at 45 k-points): 28 s on 4 vCPUs (AMD EPYC).", "r²SCAN single point with band energies, 8 runs (10 atoms, 256 k-points): from 13 s (bands at 108 k-points) to 37 s (bands at 1,404 k-points) on 16 vCPUs, summing to 2.8 min.", "BoltzTraP2, band interpolation and Boltzmann transport, 5 runs (10 atoms, 11 bands): from 20 s (45 irreducible k-points) to 35 s (1,404 irreducible k-points) on 4 vCPUs (AMD EPYC), summing to 2.1 min.", "Together these used 54 vCPU-minutes."]}}